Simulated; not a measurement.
{"formula": "NaIrPbH6", "space_group": "F-43m", "property": "refractive index and optical absorption", "method": {"name": "r²SCAN by independent particles, moved to HSE06's gap, without excitons, local fields, phonons or spin–orbit coupling", "program": "dft", "known_error": "In our tests on 54 crystals with direct gaps over 1.2 eV, it missed the refractive index measured below the gap by 3% on average, while Abbe numbers were about a quarter too high, and absorption near the edge was often only half the measured."}, "notes": ["If p, d or f levels of Ir and Pb form a band edge, spin–orbit coupling mixes them, which can brighten a weak or forbidden transition, though not one that parity forbids.", "If this gap lies between the filled and the empty d levels of Ir, excitations within that shell can absorb light far below it.", "The onsets share the error of HSE06's gap. In our tests on nine compounds of Pd, Pt or Ir without moments, none an oxide, fluoride or chloride, HSE06 missed the measured gap by 0.3 eV on average, either way.", "The remaining notes are on the crystal's structure and ground state.", "The gap in r²SCAN is typically 20 to 30% too narrow, by our tests."], "caution": "Some of these results are doubtful; see the notes after them.", "values": {"refractive_index_at_long_wavelengths": 2.28, "electronic_permittivity": 5.19, "refractive_index_at_589_nm": 2.38, "abbe_number": 17, "onset_of_direct_absorption_at_1_per_μm_eV": 3.07, "onset_above_band_gap_eV": 0.13, "onset_of_direct_absorption_at_10_per_μm_eV": 4.47, "direct_absorption_at_589_nm_per_μm": 0, "efficiency_of_an_ideal_solar_cell_0.5_μm_thick_by_direct_absorption_percent": 3.7}, "structure": {"cell": {"a": 7.43}, "sites": [["Na", "4a", 0, 0, 0], ["Ir", "4c", 0.25, 0.25, 0.25], ["Pb", "4b", 0.5, 0.5, 0.5], ["H", "24g", 0.0249, 0.25, 0.25]], "relaxed_in": "r²SCAN", "starting_structure": "a calculated one, made by putting other elements into a structure from the Materials Project or the Crystallography Open Database and relaxing it with the learned potential PET-OMat"}, "ground_state": {"method": "r²SCAN", "program": "dft", "energy_above_hull_meV_per_atom": 0, "magnetic_order": "none"}, "notes_on_the_results": {"notes": ["Every transition is moved up by 0.63 eV, which makes the least direct gap 2.96 eV, as in HSE06. That is also its band gap, to within 0.02 eV.", "The transition across r²SCAN's least direct gap, at X, is weak: its Kane energy 2|p|²/m is 0.22 eV, as a mean over polarisations. The first transition at that point whose mean Kane energy is 1 eV or more lies 2.16 eV higher.", "Up to 10 eV, the mean ε₂, smoothed by 0.1 eV, has peaks of 12 at 6.3 eV, 9.8 at 7.2 eV and 5.9 at 8.2 eV.", "Sunlight (AM1.5G) offers 2.2 mA/cm² above the band gap of 2.94 eV, of which a film 500 nm thick on a mirror, with no reflection at its front, absorbs 1.5. With only the radiative loss of a perfect absorber with that gap, a film's efficiency would be 3.7%.", "Spin–orbit coupling, which is left out, narrows the least direct gap by 0.06 eV, and may move the onsets by as much."]}, "run_times": {"this_property": ["HSE06 single point with band energies, 2 runs (9 atoms, 5×5×5 k-mesh): 5 s (bands at 1 k-point) and 12 s (bands at 2 k-points) on 16 vCPUs.", "r²SCAN single point with independent-particle optics (9 atoms, 6×6×6 k-mesh, 53 bands, k·p interpolation between the k-points): 21 s on 4 vCPUs (Intel Xeon).", "r²SCAN single point with independent-particle optics (9 atoms, 6×6×6 k-mesh, 1 k-point for the optics, 18 empty bands): 7 s on 4 vCPUs (Intel Xeon).", "Together these used 6.4 vCPU-minutes."]}}